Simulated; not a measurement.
{"formula": "Rb2TlZn2F7", "space_group": "I4/mmm", "property": "Bader charges", "method": {"name": "r²SCAN, with Bader's analysis of the density", "program": "our DFT code", "known_error": "In our tests on over 100 crystals, our DFT code's and VASP's mean charges of an element differed by 0.01 e in the median, and by about 0.3 e at most, in perchlorates, where our DFT code's match a calculation with all the electrons."}, "notes": ["A Bader charge is not an oxidation state: in a salt it's usually smaller, and in an alloy it also counts how the atoms share the space.", "Our own script averages the atoms' charges, and gives any maximum of the density on a bond between two like atoms of a non-metal or metalloid to those atoms.", "The values leave out spin–orbit coupling.", "The remaining notes are on the crystal's structure and ground state.", "Without spin–orbit coupling, the gap in r²SCAN of a halide of Tl or Pb is typically about 10% too narrow."], "values": {"mean_charges_e": {"Rb": 0.9, "Tl": 0.89, "Zn": 1.51, "F": -0.81}, "mean_basin_volumes_Å3": {"Rb": 24.5, "Tl": 24.0, "Zn": 8.5, "F": 13.7}}, "structure": {"cell": {"a": 4.128, "c": 21.912}, "sites": [["Rb", "4e", 0, 0, 0.1852], ["Tl", "2a", 0, 0, 0], ["Zn", "4e", 0, 0, 0.4061], ["F", "2b", 0, 0, 0.5], ["F", "4e", 0, 0, 0.3144], ["F", "8g", 0, 0.5, 0.0943]], "relaxed_in": "r²SCAN", "starting_structure": "a calculated one from the Alexandria database"}, "ground_state": {"method": "r²SCAN", "program": "our DFT code", "energy_above_hull_meV_per_atom": 17, "magnetic_order": "none"}, "run_times": {"this_property": ["Our DFT code, r²SCAN single point with Bader charges (12 atoms, 243 k-points): 9 s on 4 vCPUs (Intel Xeon)."]}}